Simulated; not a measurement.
{"formula": "CoIr6Ga5", "space_group": "Immm", "property": "magnetocrystalline anisotropy and orbital moments", "method": {"name": "r²SCAN with spin–orbit coupling, in the projected form, by second variation, summed by tetrahedra", "program": "dft", "known_error": "On 20 ferromagnetic metals in our tests, given their measured structures and orders, it had the measured easy direction for 16 and the anisotropy constant within a factor of two for 10, but another order can reverse its sign. r²SCAN has no unique form for spins that can tilt. On 60 random magnets with small cells, in the DFT code but with smearing, older PAW data and coarser k-meshes, the spin–orbit part in its multicollinear form, which we trust less, differed from the projected form's by a median of 21%, and had the other sign for 6. In the projected form, second variation came within 10% of self-consistent runs for 56 of the 58 of those that had both."}, "notes": ["With so heavy an element, second variation can be a third off a self-consistent result.", "The anisotropy is for 0 K, and includes the dipolar energy. We haven't tested the orbital moments against measurements.", "An element's sites are numbered as they come in the structure.", "The remaining notes are on the crystal's structure and ground state.", "r²SCAN can give a metal moments that are too large, or that the real one lacks, and can choose the wrong order."], "values": {"anisotropy_constant_MJ_per_m3": 0.66, "anisotropy_energy_meV_per_magnetic_atom": 0.68, "easy_axis": "a", "hard_axis": "b", "direction_is_clear_of_the_k_point_error": true, "spin_magnetisation_T": 0.18, "orbital_moments_μB": {"spins along a": {"Co": 0.097, "Ir1": 0.008, "Ir2": 0.0}, "spins along c": {"Co": 0.099, "Ir1": 0.006, "Ir2": 0.004}}}, "structure": {"cell": {"a": 4.251, "b": 6.03, "c": 12.788}, "sites": [["Co", "2a", 0, 0, 0], ["Ir", "4h", 0, 0.2456, 0.5], ["Ir", "8l", 0, 0.252, 0.1683], ["Ga", "2d", 0.5, 0, 0.5], ["Ga", "4i", 0, 0, 0.3324], ["Ga", "4j", 0.5, 0, 0.1606]], "relaxed_in": "r²SCAN", "starting_structure": "a calculated one from the Alexandria database"}, "ground_state": {"method": "r²SCAN", "program": "dft", "energy_above_hull_meV_per_atom": 0, "magnetic_order": "ferromagnetic"}, "notes_on_the_results": {"notes": ["Spin–orbit coupling is added to the collinear state by second variation. In r²SCAN the spin moments within atomic spheres are Co 2.08, Ir1 0.16, Ir2 0.08 μB.", "The easiest direction is a. Spins along c cost 0.68 meV per magnetic atom more, and along b, the hardest, 1.01. The barrier between the first two is K = 0.66 MJ/m³, to within about 0.08 from the k-points and how they are summed.", "In meV per magnetic atom, the energy along c less that along a is made of +0.65 from spin–orbit coupling in second variation with smearing, +0.02 from removing the smearing and +0.01 from the dipolar fields between the atoms (without a sample's shape). Half the change in each element's spin–orbit energy is Co −0.11, Ir +0.55, Ga +0.01. That splits what two elements cause together equally between them, and would add up to the first part if second order were exact.", "Orbital moments are means over a site's atoms, projected on orthogonalised (Löwdin) atomic orbitals, in second variation, and positive where parallel to the atom's spin.", "The anisotropy field 2|K|/M would be 9.1 T and the hardness 4.97, but no field, magnetic hardness or energy product is given as a value where μ₀M is under 0.2 T.", "The dipolar part is summed over the spin density of the run without spin–orbit coupling. It leaves out each atom's field on itself, taking an atom to be all the points that lie nearest to it.", "In its projected form, r²SCAN sees the spin density only along the direction that is being tested, so a tilt of the spins away from that direction has no exchange field.", "The finest k-mesh has 6,561 points. The directions' energies are summed on it by tetrahedra, which have no smearing but converge more slowly with the k-mesh. The density, the spin and orbital moments and the elements' shares have a Gaussian smearing of 0.1 eV. The PAW data and the cutoff, of 627 eV, are the defaults of the DFT code."]}, "run_times": {"this_property": ["r²SCAN single point (12 atoms, 243 k-points, spin-polarised): 44 s on 8 vCPUs (Intel Xeon).", "NumPy and SciPy, dipolar sum over the spin density: 8 s on 8 vCPUs (Intel Xeon).", "r²SCAN single point with force-theorem magnetic anisotropy, continued from the converged state, 2 runs (12 atoms, 243 k-points, spin-polarised): 5.6 min (1,944-point k-mesh for the non-self-consistent bands) and 9.8 min (6,561-point k-mesh for the non-self-consistent bands) on 8 vCPUs (Intel Xeon).", "Together these used 2.2 vCPU-hours."]}}